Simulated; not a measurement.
{"formula": "K2NaHTe", "space_group": "P4/mmm", "property": "relaxed structure and formation energy", "method": {"name": "r²SCAN+rVV10", "program": "dft"}, "notes": ["A learned potential took the relaxation's first steps, and DFT finished it. No distortion of lower symmetry was looked for, except any that an order of spins or orbitals brings, so the crystal may be unstable against one.", "The values with spin–orbit coupling rest on a further run, with no atom moved. All the others leave it out.", "The hull is built from a list of measured and predicted phases of these elements, in the same method. Most of those were relaxed by a learned potential and then loosely by DFT, which in a few left the potential's cell as it was.", "The formation energy leaves out zero-point energy, which matters with so much hydrogen.", "The formation energy is relative to bcc K, bcc Na, H₂ molecules and trigonal Te.", "Our list of phases has no other structure of this formula, so none was compared.", "The gap in r²SCAN+rVV10 is typically 20 to 30% too narrow, by our tests.", "With spin–orbit coupling a gap in r²SCAN+rVV10 is usually too narrow, so it needn't be nearer the real one than the gap without."], "values": {"formation_energy_eV_per_atom": -0.817, "energy_above_hull_meV_per_atom": 46, "cohesive_energy_eV_per_atom": 2.38, "band_gap_eV": 2.1, "gap_is_direct": false, "least_direct_gap_eV": 2.82, "density_g_per_cm3": 2.82, "volume_Å3_per_atom": 27.09, "magnetic_order": "none", "formation_energy_with_spin_orbit_eV_per_atom": -0.814, "band_gap_with_spin_orbit_eV": 1.96, "least_direct_gap_with_spin_orbit_eV": 2.69, "dimensions_of_bonding": 3, "is_polar": false, "nearest_neighbours_Å": {"Na–H": 2.48, "K–H": 2.61, "K–Te": 3.6}, "neighbours": {"K": "2 H at 2.61 Å (180° apart), 4 Na at 3.60 Å and 4 Te at 3.60 Å [KH₂Te₄ octahedron]", "Na": "2 H at 2.48 Å (180° apart), 8 K at 3.60 Å and 4 Te at 3.69 Å [NaH₂Te₄ octahedron]", "H": "2 Na at 2.48 Å and 4 K at 2.61 Å", "Te": "8 K at 3.60 Å and 4 Na at 3.69 Å"}, "shortest_distances_of_other_pairs_Å": {"K–K": 3.69}, "lowest_mixture_of_other_formulas": [{"formula": "K3HTe", "space_group": "Pm-3m", "share_of_atoms": 0.5, "formation_energy_eV_per_atom": -0.884, "structure_is_from": "Alexandria"}, {"formula": "KNaTe", "space_group": "Pnma", "share_of_atoms": 0.3, "formation_energy_eV_per_atom": -1.207, "structure_is_from": "the Materials Project"}, {"formula": "NaH", "space_group": "Fm-3m", "share_of_atoms": 0.2, "formation_energy_eV_per_atom": -0.3, "structure_is_from": "the Materials Project"}], "energy_above_that_mixture_meV_per_atom": 46}, "structure": {"cell": {"a": 5.225, "c": 4.961}, "sites": [["K", "2e", 0, 0.5, 0.5], ["Na", "1a", 0, 0, 0], ["H", "1b", 0, 0, 0.5], ["Te", "1c", 0.5, 0.5, 0]], "relaxed_in": "r²SCAN+rVV10", "before_relaxation": {"source": "a calculated one from the Alexandria database", "space_group": "P4/mmm", "cell": {"a": 5.301, "c": 4.993}, "sites": [["K", "2e", 0, 0.5, 0.5], ["Na", "1a", 0, 0, 0], ["H", "1b", 0, 0, 0.5], ["Te", "1c", 0.5, 0.5, 0]]}}, "notes_on_the_results": {"notes": ["Through its 2 H and 4 Te, Na shares edges with 4 Na, and corners with 6 Na (Na–H/Te–Na 180°). That count leaves out K.", "No moments survive from a start with parallel spins.", "The band gap is indirect, from Γ to A. The least direct gap lies at A."], "on_the_method": {"known_error": "On compounds with a large volume per atom in our tests, it missed measured formation enthalpies by 0.06 eV per atom and volumes by 1.7% on average. Its competing phases and elements may have used any of our builds. Put on one zero, their energies agreed within 0.13 meV per atom in nine of ten, but about one magnetic run in fifty ended in another state."}}, "run_times": {"relaxation_and_ground_state": ["The learned potential PET-MAD, first guess at the structure, which DFT may not use (5 atoms): 12 s on 4 vCPUs (Intel Xeon).", "r²SCAN+rVV10 single point, 3 runs (5 atoms): from 8 s (48 k-points) to 9 s (250 k-points) on 4 vCPUs (Intel Xeon), summing to 26 s.", "r²SCAN+rVV10 relaxation (5 atoms, 72 k-points, 4 steps): 17 s on 4 vCPUs (Intel Xeon).", "r²SCAN+rVV10 single point with band energies, 2 runs (5 atoms, 72 k-points): 6 s (bands at 6 k-points) and 11 s (bands at 54 k-points) on 4 vCPUs (Intel Xeon).", "r²SCAN+rVV10+SOC single point with band energies (5 atoms, 48 k-points, bands at 10 k-points): 12 s on 4 vCPUs (Intel Xeon).", "r²SCAN+rVV10+SOC single point with band energies (5 atoms, 48 k-points, with a search for the band edges over many further k-points): 8 s on 16 vCPUs (AMD EPYC).", "Together these used 7.7 vCPU-minutes."]}}